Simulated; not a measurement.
{"material": "amorphous Co₇₁B₂₃Ta₆", "nominal_atomic_percent": {"B": 23.0, "Co": 71.0, "Ta": 6.0}, "how_its_cells_were_made": "The learned potential PET-OMat-S 1.0 cooled 4 melts of about 100 atoms (starting temperature 2400 to 2600 K) at 67 to 72 K/ps, with its pressure corrected to DFT's, to 45% of their starting temperature, and then to 300 K in a few ps. VASP, in r²SCAN at one k-point, with collinear spin from a ferromagnetic start, then relaxed each glass's atoms and volume at 0 K. So fast a quench leaves more disorder than a real glass has, and the composition may really crystallise or unmix.", "cell": "Number 3 of 4. One cell's values scatter about the glass's.", "atoms_in_the_cell": {"B": 23, "Co": 71, "Ta": 6}, "structure": {"method": "A learned potential's quench, relaxed in r²SCAN by VASP.", "cubic_cell_side_angstrom": 9.965, "positions_angstrom": {"B": [[4.56, 7.43, 0.75], [1.6, 3.99, 4.13], [6.25, 0.99, 9.41], [5.7, 8.63, 4.46], [3.34, 8.26, 7.03], [6.2, 3.45, 7.23], [1.73, 2.84, 1.32], [7.08, 5.29, 4.6], [9.96, 7.23, 6.72], [0.99, 1.34, 6.86], [2.67, 5.73, 8.22], [8.51, 5.98, 0.94], [8.93, 9.52, 4.88], [9.7, 0.96, 8.22], [7.59, 3.74, 8.44], [1.83, 8.17, 4.2], [1.54, 6.52, 1.82], [7.18, 2.34, 2.65], [4.51, 9.38, 3.42], [3.23, 6.7, 4.26], [8.83, 6.01, 3.98], [4.66, 3.92, 1.58], [4.44, 3.03, 4.98]], "Co": [[5.63, 2.08, 1.33], [0.83, 0.51, 4.93], [5.24, 6.46, 4.25], [1.16, 2.2, 3.1], [2.49, 2.32, 5.3], [4.61, 5.92, 2.14], [1.23, 8.35, 0.63], [5.72, 2.92, 9.08], [1.82, 4.33, 9.4], [8.21, 8.11, 0.7], [7.39, 7.43, 4.58], [9.84, 7.75, 4.71], [7.99, 8.9, 3.04], [3.77, 8.4, 5.08], [7.46, 0.44, 1.17], [8.3, 5.87, 8.85], [1.83, 7.05, 5.93], [9.6, 7.07, 2.35], [3.47, 2.91, 0.21], [5.76, 4.06, 3.3], [4.58, 2.19, 6.89], [8.02, 3.94, 6.41], [4.51, 7.11, 8.53], [2.64, 0.12, 3.65], [6.19, 5.33, 8.03], [1.64, 0.05, 8.71], [5.81, 8.97, 9.91], [8.9, 1.1, 6.36], [2.42, 2.39, 7.91], [4.63, 5.05, 9.91], [5.79, 8.08, 2.32], [8.28, 8.56, 6.63], [8.18, 6.23, 6.45], [4.59, 0.81, 4.98], [4.09, 0.98, 9.17], [9.06, 2.22, 1.65], [6.39, 6.55, 0.38], [2.57, 4.51, 2.05], [2.19, 0.75, 1.12], [8.23, 2.06, 9.37], [7.85, 9.77, 8.65], [6.97, 1.62, 7.44], [9.66, 0.12, 0.17], [5.52, 4.6, 5.77], [0.79, 2.13, 9.7], [3.06, 7.91, 2.48], [3.86, 6.19, 6.42], [8.21, 3.84, 3.74], [9.39, 4.1, 9.73], [9.57, 8.01, 8.67], [3.47, 4.67, 4.37], [3.35, 8.81, 9.76], [2.83, 6.43, 0.33], [6.97, 9.86, 5.34], [0.03, 2.84, 5.16], [0.47, 5.59, 7.75], [0.06, 5.15, 5.36], [1.94, 7.55, 8.28], [0.42, 6.25, 0.13], [6.99, 7.64, 8.33], [1.49, 6.09, 3.71], [6.2, 0.51, 3.15], [8.63, 1.26, 3.79], [0.06, 3.1, 7.61], [4.42, 0.03, 1.54], [2.07, 4.35, 6.49], [4.01, 4.26, 7.85], [7.31, 6.03, 2.62], [2.91, 0.3, 6.67], [0.6, 9.16, 6.78], [5.9, 7.4, 6.34]], "Ta": [[6.63, 2.32, 5.03], [7.11, 4.09, 0.94], [0.03, 4.5, 2.26], [0.32, 9.59, 2.61], [5.34, 9.61, 7.37], [3.68, 2.28, 2.92]]}}, "density": {"method": "The volume that VASP's r²SCAN gave after the learned potential's quench.", "known_error": "Against 31 measured amorphous metals it was 3% high on average, and its root-mean-square error in a change was 9%.", "g_per_cm3": 9.26}}